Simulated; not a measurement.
{"formula": "Ca11(CN2)2N6", "space_group": "P4_2/mnm", "property": "phonon spectrum", "method": {"name": "harmonic phonons by finite displacements in r²SCAN", "program": "The DFT code for the forces and phonopy 4.13 for the interpolation, with our own scripts for the force constants and sums", "known_error": "In our tests of r²SCAN on insulators without moments, the highest optical frequency at Γ, without any longitudinal shift, was typically 1.3% from the measured one (91 crystals) and the entropy at 298 K 1.2% (62), with nine in ten within about 6 and 4%, but one soft polar mode was 30% too low."}, "notes": ["The force constants are from frozen waves at 6 distinct wavevectors, on a superlattice that is at least 7 Å across.", "The LO–TO splitting is from Born charges and ε∞ found by perturbation theory with r²SCAN.", "On a superlattice under 10 Å across the displacements may be off by 5% or more, since it has few of the long waves on which they rest.", "The sums over the modes are given whether or not the crystal survives to each temperature, and leave out anharmonicity and thermal expansion.", "An instability between the calculated wavevectors could be missed, as could a weak one to a uniform strain.", "The Debye temperature is that of a Debye spectrum with the same mean frequency, and can lie far from the usual one, which rests on the sound waves.", "The dispersion's lines are in the reciprocal axes of the conventional cell, and run from Γ up to the wave that doubles the primitive cell. A point with * is interpolated, which is least sure for the lowest branches, and can make a real mode imaginary. At ζ = 0 the longitudinal modes have their shift for that direction. On a superlattice under 10 Å across, a low mode with * can be off by half or more, as one was in our test of HfVGe. Only the lowest and the highest modes are listed, and … stands for the rest.", "The remaining notes are on the crystal's structure and ground state.", "The gap in r²SCAN is typically 20 to 30% too narrow, by our tests."], "values": {"has_imaginary_modes": false, "highest_frequency_cm-1": 2090, "optical_frequencies_at_gamma_cm-1": [45, 55, 58, 77, 77, 78, 78, 87, 95, 98, 100, 100, 108, 108, 112, 116, 119, 123, 125, 125, 129, 132, 132, 132, 145, 147, 148, 150, 151, 151, 152, 152, 160, 163, 163, 164, 164, 165, 167, 167, 173, 177, 179, 180, 180, 185, 185, 192, 194, 197, 201, 202, 204, 205, 205, 207, 207, 218, 218, 219, 222, 222, 228, 228, 235, 248, 248, 248, 262, 268, 269, 269, 276, 278, 278, 292, 294, 294, 294, 294, 304, 305, 305, 308, 315, 319, 319, 343, 343, 344, 346, 346, 349, 359, 366, 366, 376, 376, 376, 376, 385, 385, 393, 424, 424, 434, 441, 441, 441, 443, 457, 459, 459, 465, 512, 523, 526, 563, 563, 640, 640, 640, 642, 652, 652, 653, 653, 1292, 1292, 1293, 1293, 2065, 2069, 2069, 2090], "frequencies_at_zone_boundary_cm-1": {"X": [31, 31, 46, 46, 62, 62, 70, 70, 74, 74, 90, 90, 94, 94, 103, 103, 106, 106, 120, 120, 124, 124, 127, 127, 127, 127, 144, 144, 146, 146, 152, 152, 153, 153, 159, 159, 163, 163, 166, 166, 170, 170, 172, 172, 176, 176, 178, 178, 188, 188, 189, 189, 196, 196, 207, 207, 208, 208, 216, 216, 217, 217, 219, 219, 221, 221, 231, 231, 248, 248, 257, 257, 261, 261, 278, 278, 284, 284, 294, 294, 294, 294, 305, 305, 305, 305, 311, 311, 318, 318, 339, 339, 352, 352, 354, 354, 366, 366, 376, 376, 376, 376, 385, 385, 390, 390, 426, 426, 434, 434, 444, 444, 454, 454, 462, 462, 511, 511, 524, 524, 572, 572, 640, 640, 641, 641, 652, 652, 653, 653, 1292, 1292, 1293, 1293, 2067, 2067, 2088, 2088], "M": [35, 35, 44, 44, 51, 51, 68, 68, 86, 86, 91, 91, 91, 91, 101, 101, 110, 110, 122, 122, 125, 125, 128, 128, 129, 129, 142, 142, 145, 145, 152, 152, 155, 155, 155, 155, 163, 163, 163, 163, 165, 165, 167, 167, 171, 171, 178, 178, 193, 193, 193, 193, 196, 196, 197, 197, 207, 207, 217, 217, 220, 220, 220, 220, 231, 231, 231, 231, 243, 243, 263, 263, 267, 267, 274, 274, 281, 281, 293, 293, 294, 294, 296, 296, 305, 305, 305, 305, 328, 328, 339, 339, 349, 349, 356, 356, 366, 366, 376, 376, 376, 376, 385, 385, 394, 394, 431, 431, 436, 436, 441, 441, 450, 450, 458, 458, 513, 513, 523, 523, 573, 573, 640, 640, 640, 640, 652, 652, 653, 653, 1292, 1292, 1293, 1293, 2068, 2068, 2087, 2087], "A": [85, 85, 94, 94, 110, 110, 111, 111, 123, 123, 124, 124, 126, 126, 129, 129, 163, 163, 170, 170, 171, 171, 177, 177, 178, 178, 181, 181, 186, 186, 187, 187, 189, 189, 189, 189, 198, 198, 203, 203, 212, 212, 217, 217, 218, 218, 219, 219, 226, 226, 237, 237, 240, 240, 244, 244, 248, 248, 248, 248, 257, 257, 258, 258, 261, 261, 264, 264, 265, 265, 268, 268, 273, 273, 274, 274, 278, 278, 285, 285, 287, 287, 297, 297, 303, 303, 304, 304, 310, 310, 313, 313, 319, 319, 321, 321, 354, 354, 354, 354, 354, 354, 355, 355, 374, 374, 431, 431, 435, 435, 441, 441, 464, 464, 486, 486, 489, 489, 509, 509, 516, 516, 637, 637, 637, 637, 662, 662, 662, 662, 1292, 1292, 1292, 1292, 2026, 2026, 2026, 2026], "R": [87, 87, 91, 91, 111, 111, 112, 112, 123, 123, 125, 125, 125, 125, 128, 128, 163, 163, 167, 167, 173, 173, 177, 177, 178, 178, 179, 179, 180, 180, 189, 189, 191, 191, 197, 197, 199, 199, 203, 203, 213, 213, 215, 215, 216, 216, 221, 221, 223, 223, 232, 232, 241, 241, 243, 243, 246, 246, 250, 250, 258, 258, 259, 259, 262, 262, 266, 266, 266, 266, 271, 271, 272, 272, 276, 276, 277, 277, 284, 284, 286, 286, 298, 298, 298, 298, 303, 303, 313, 313, 315, 315, 318, 318, 321, 321, 353, 353, 354, 354, 354, 354, 355, 355, 374, 374, 432, 432, 435, 435, 439, 439, 463, 463, 486, 486, 488, 488, 510, 510, 516, 516, 637, 637, 637, 637, 662, 662, 662, 662, 1292, 1292, 1292, 1292, 2026, 2026, 2026, 2026], "Z": [89, 89, 90, 90, 110, 110, 114, 114, 122, 122, 123, 123, 126, 126, 129, 129, 158, 158, 171, 171, 171, 171, 177, 177, 178, 178, 185, 185, 187, 187, 187, 187, 188, 188, 193, 193, 193, 193, 206, 206, 209, 209, 217, 217, 219, 219, 221, 221, 231, 231, 236, 236, 236, 236, 239, 239, 242, 242, 251, 251, 258, 258, 259, 259, 263, 263, 265, 265, 268, 268, 269, 269, 276, 276, 278, 278, 279, 279, 280, 280, 283, 283, 295, 295, 302, 302, 303, 303, 310, 310, 315, 315, 318, 318, 322, 322, 353, 353, 353, 353, 354, 354, 356, 356, 374, 374, 434, 434, 434, 434, 439, 439, 463, 463, 484, 484, 491, 491, 511, 511, 515, 515, 637, 637, 637, 637, 662, 662, 662, 662, 1292, 1292, 1292, 1292, 2026, 2026, 2026, 2026]}, "dispersion_cm-1": {"(ζ, 0, 0)": {"ζ = 0": [0, 0, 0, 45, 55, 58, 77, 77, 78, 80, 87, 95, 98, 100, 100, 108, 108, 112, 116, "…", 1293, 1293, 2065, 2069, 2086, 2090], "ζ = 1/4*": [17, 24, 37, 41, 55, 59, 72, 75, 75, 80, 87, 92, 97, 100, 102, "…", 1293, 1293, 2066, 2069, 2086, 2090], "ζ = 1/2": [31, 31, 46, 46, 62, 62, 70, 70, 74, 74, 90, 90, 94, 94, 103, 103, 106, 106, 120, 120, 124, 124, 127, 127, 127, 127, 144, 144, 146, 146, "…", 653, 653, 1292, 1292, 1293, 1293, 2067, 2067, 2088, 2088]}, "(ζ, ζ, 0)": {"ζ = 0": [0, 0, 0, 45, 55, 58, 77, 77, 78, 80, 87, 95, 98, 100, 100, 108, 108, 112, 116, "…", 1293, 1293, 2065, 2069, 2086, 2090], "ζ = 1/4*": [23, 24, 40, 54, 56, 59, 65, 72, 74, 82, 86, 89, 96, 101, 102, "…", 1293, 2066, 2069, 2086, 2089], "ζ = 1/2": [35, 35, 44, 44, 51, 51, 68, 68, 86, 86, 91, 91, 91, 91, 101, 101, 110, 110, 122, 122, 125, 125, 128, 128, 129, 129, 142, 142, 145, 145, "…", 653, 653, 1292, 1292, 1293, 1293, 2068, 2068, 2087, 2087]}, "(0, 0, ζ)": {"ζ = 0": [0, 0, 0, 45, 55, 58, 77, 77, 78, 78, 87, 95, 98, 100, 100, 108, 108, 112, 116, 123, 124, "…", 1292, 1292, 1293, 1293, 2065, 2069, 2069, 2090], "ζ = 1/4*": [70, 70, 72, 73, 90, 90, 91, 95, 103, 103, 113, 119, 119, 123, 129, 129, 130, 133, 134, 141, "…", 1292, 1292, 2045, 2046, 2046, 2052], "ζ = 1/2": [89, 89, 89, 89, 110, 110, 114, 114, 122, 122, 123, 123, 126, 126, 129, 129, 158, 158, 171, 171, 171, 171, 177, 177, 178, 178, 185, 185, 187, 187, "…", 662, 662, 1291, 1291, 1292, 1292, 2026, 2026, 2026, 2026]}}, "density_of_states": {"bin_width_cm-1": 200, "percent_of_modes": [32, 44, 12, 6, 0, 0, 3, 0, 0, 0, 3]}, "mean_frequency_cm-1": 361, "mean_frequency_by_element_cm-1": {"Ca": 212, "C": 838, "N": 429}, "debye_temperature_of_the_mean_frequency_K": 692, "widest_gap_cm-1": 733, "branch_groups": [{"branches": 122, "range_cm-1": [0, 580], "kinetic_energy_percent": {"Ca": 54, "N": 43}}, {"branches": 4, "range_cm-1": [637, 642], "kinetic_energy_percent": {"C": 69, "N": 31}}, {"branches": 4, "range_cm-1": [652, 662], "kinetic_energy_percent": {"C": 68, "N": 32}}, {"branches": 4, "range_cm-1": [1291, 1293], "kinetic_energy_percent": {"N": 100}}, {"branches": 4, "range_cm-1": [2026, 2090], "kinetic_energy_percent": {"C": 70, "N": 30}}], "zero_point_energy_meV_per_atom": 67.1, "vibrational_free_energy_meV_per_atom": {"50 K": 67, "100 K": 65, "200 K": 55, "298 K": 36, "600 K": -58, "1000 K": -237}, "vibrational_entropy_J_per_K_mol_atoms": {"50 K": 1.2, "100 K": 5.3, "200 K": 14.4, "298 K": 21.8, "600 K": 36.9, "1000 K": 48.9}, "isochoric_heat_capacity_J_per_K_mol_atoms": {"50 K": 3.0, "100 K": 9.3, "200 K": 16.8, "298 K": 19.9, "600 K": 22.9, "1000 K": 24.0}, "isochoric_specific_heat_at_298_K_J_per_g_K": 0.755, "mean_on_site_force_constant_N_per_m": {"Ca": 124, "C": 837, "N": 259}, "rms_displacement_along_one_axis_at_298_K_Å": {"Ca": 0.093, "C": 0.094, "N": 0.107}, "rms_displacement_along_one_axis_at_0_K_Å": {"Ca": 0.05, "C": 0.06, "N": 0.066}, "rms_displacement_by_axis_at_298_K_Å": {"Ca": {"c": 0.085, "perpendicular to c": 0.097}, "C": {"c": 0.09, "perpendicular to c": 0.096}, "N": {"c": 0.104, "perpendicular to c": 0.109}}}, "measured": ["The measured highest infrared-active phonon that isn't an LO mode is 2008 cm⁻¹, by infrared spectroscopy, on a powder in a KBr pellet (Reckeweg and DiSalvo, Zeitschrift für Naturforschung B, 2008).", "A measured frequency includes anharmonicity, which a harmonic one leaves out, and a mode that the measurement doesn't see can lie higher.", "Measured: highest zone-centre phonon 2008 cm⁻¹ (powder, IR absorption)."], "structure": {"cell": {"a": 14.449, "c": 3.594}, "sites": [["Ca", "2a", 0, 0, 0], ["Ca", "4f", 0.1671, 0.1671, 0], ["Ca", "8i", 0.1188, 0.6072, 0], ["Ca", "8i", 0.2953, 0.4801, 0], ["C", "4g", 0.1838, 0.8162, 0], ["N", "4g", 0.1234, 0.8766, 0], ["N", "4g", 0.2438, 0.7562, 0], ["N", "4g", 0.4103, 0.5897, 0], ["N", "8i", 0.0283, 0.3109, 0]], "relaxed_in": "r²SCAN", "starting_structure": "a calculated one from the Materials Project"}, "ground_state": {"method": "r²SCAN", "program": "dft", "energy_above_hull_meV_per_atom": 3, "magnetic_order": "none"}, "notes_on_the_results": {"notes": ["The optical frequencies at Γ are without the shift of the longitudinal modes, which takes none above the highest.", "The zone's boundary is listed only where a wave doubles the cell. The softest mode there has 69% of its kinetic energy on Ca and 28% on N, and moves the atoms mostly along c. N moves furthest."]}, "run_times": {"this_property": ["r²SCAN single point, 99 runs: from 23 s (46 atoms, 48 k-points) to 2.2 min (92 atoms, 24 k-points) on 16 vCPUs (AMD EPYC), summing to 2.5 h.", "r²SCAN DFPT permittivity and Born charges with their ground state (46 atoms, 40 k-points, further k-points of its own for the field's response): 6 s on one H100 GPU.", "phonopy, phonon spectrum and thermal properties from given force constants (46 atoms): 8 s on 4 vCPUs (AMD EPYC).", "phonopy, phonon density of states from given force constants (46 atoms): 3 s on 4 vCPUs (AMD EPYC).", "phonopy, phonon dispersion from given force constants (46 atoms): 3 s on 4 vCPUs (AMD EPYC).", "Together these used 40 vCPU-hours and 6 s of an H100."]}}